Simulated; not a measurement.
{"formula": "La8ZnIn2", "space_group": "C2/m", "property": "optical response and colour of a metal", "method": {"name": "r²SCAN", "program": "dft", "known_error": "In our tests on 21 metals, its reflectance near 633 nm missed the measured one by 4 percentage points in the median, but by 19 to 28 in copper, TiN and AuAl₂, and in an earlier test by 38 in VN."}, "notes": ["The spectrum is that of independent particles, without local fields or spin–orbit coupling. The free electrons' damping isn't calculated, but taken as 0.1 eV. The transitions between bands are smeared by 0.1 eV, and their lifetimes, which would smooth peaks and dips, are left out.", "A reflectance is a flat surface's at normal incidence, and the colour is that of its mirror reflection in daylight. They and ε are means over polarisations. The film is free-standing and has that mean ε, and the sunlight is AM1.5G. The sphere is far smaller than the wavelength, and a value for a range is a mean over photon energy.", "r²SCAN misplaces the f levels of La, so the transitions from or to them are unreliable.", "The lowest plasmon is taken as the first energy at which ε₁ rises through zero with an ε₂ under 2, or under 5 if that zero is sharp. The strongest peak of energy loss can lie far higher. Over 8 eV ε₁ often grazes zero, so the plasmon can be many eV wide, and another zero could have counted. Its energy hasn't been tested against measurement."], "structure": {"cell": {"a": 19.345, "b": 5.524, "c": 6.959, "beta": 105.62}, "sites": [["La", "4i", 0.0924, 0, 0.4479], ["La", "4i", 0.1558, 0, 0.9608], ["La", "4i", 0.2902, 0, 0.7425], ["La", "4i", 0.4928, 0, 0.225], ["Zn", "2a", 0, 0, 0], ["In", "4i", 0.3233, 0, 0.2911]], "relaxed_in": "r²SCAN", "starting_structure": "a calculated one from the Alexandria database"}, "values": {"unscreened_plasma_energy_of_free_electrons_eV": 2.16, "least_unscreened_plasma_energy_over_polarisations_eV": 1.95, "polarisation_of_plasmon_and_onset": "in the direction in which the crystal conducts best", "lowest_plasmon_eV": 11.32, "interband_onset_eV": null, "reflectance_percent": {"450 nm": 65, "550 nm": 63, "633 nm": 64, "650 nm": 64}, "permittivity_at_633_nm": {"ε1": -8.8, "ε2": 25}, "interband_ε2": {"0.5 eV": 82, "0.75 eV": 55, "1 eV": 43, "1.25 eV": 39, "1.5 eV": 34, "2 eV": 24, "3 eV": 9.9, "5 eV": 4.6}, "plasmonic_quality_−ε1/ε2_at_633_nm": 0.35, "colour_CIELAB": {"L*": 84, "a*": 1, "b*": -1, "C*": 2}, "sunlight_absorbed_by_an_opaque_piece_percent": 35, "daylight_through_a_10_nm_film_percent": 20, "width_of_hyperbolic_range_eV": 0.0, "absorption_of_a_small_sphere_in_water_um2_per_um3": {"400 to 700 nm": 15, "700 to 1350 nm": 4.0}, "mean_interband_ε2_from_800_to_2500_nm": 48}, "ground_state": {"method": "r²SCAN", "program": "dft", "energy_above_hull_meV_per_atom": 26, "magnetic_order": "none"}, "notes_on_the_results": {"notes": ["The free electrons' plasma energy is 2.16 eV (2.5 at 23° from c, 2.0 at 38° from a and 1.9 along b). The plasmon is given for light polarised in the direction in which the crystal conducts best. With the transitions between bands, the lowest plasmon lies at 11.32 eV, where that polarisation's ε₁ rises through zero and ε₂, with the free electrons' part, is 0.48.", "For light polarised in the direction in which the crystal conducts best, the ε₂ of the transitions between bands is already over 1 at 0.3 eV, the lowest energy that is looked at, so no onset is given. A clear window, in which it stays under 1 just above the plasmon, is looked for only where the plasmon lies under 5 eV.", "At 633 nm, depending on the polarisation, the reflectance runs from 63 to 66%, a contrast of 3 points.", "The absorption of a small sphere of it in water has no strong, clear peak between 0.5 and 5 eV, but rises to 110 μm² per μm³ by 5 eV. The sphere's plasmon needs ε₁ near −3.5 and a small ε₂.", "From 0.3 eV, the lowest energy that is looked at, to 1.43 eV, ε₁ is negative for one polarisation and positive for another. But to count as hyperbolic it has to be larger in size than ε₂ in both, and no such range is 0.05 eV wide. Within that stretch it comes nearest at 0.54 eV, where ε is −18 + 94i at 26° from c and 14 + 71i along b."]}, "run_times": {"this_property": ["r²SCAN single point with independent-particle optics (11 atoms, 200 k-points, 100-point k-mesh for the optics, 256 bands, k·p interpolation between the k-points): 2.2 min on 16 vCPUs (AMD EPYC)."]}}